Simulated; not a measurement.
{"material": "amorphous SiO₂/largely crystalline HfO₂ with an oxide layer of Ce, at 10.9×10¹⁴ cations/cm²", "family": "thinner and thicker dipole layers between amorphous silica and largely crystalline hafnia", "design": {"dopant": "Ce", "codopant": null, "share": 50, "cations": 12}, "added_cations_1e14_per_cm2": {"Ce": 10.88}, "method": "Learned potentials made this structure. NEP89 quenched the two films, and PET-MAD relaxed them, and then, with every mass set to 25 u, melted the middle of the stack at 5000 K, held it at 3200 K for 4.5 ps, cooled it to 1400 K in 9 ps and then to 100 K, and relaxed it. r²SCAN at 500 eV (PAW, Γ point, dipole correction) then relaxed it for up to 12 steps, towards 0.12 eV/Å. Atoms tagged 0 stayed where the potentials put them, and those tagged 2 moved as one body. The undoped stacks' and crystalline oxides' values were calculated beforehand in the DFT code, with the same PAW files. A threshold shift is the vacuum step of a blank, which is the same stack with a layer of HfO₂, less this stack's. The blank's layer has as many cations as this one. What HSE06 adds to the blank is taken from a blank with eight. No cell was tested for whether bonds still join the silica to the hafnia.", "check_against_measurements": "At this dose the method failed its check. With La, Al and Y, mean shifts from the blank were 0.37 V off, where predicting no shift gives 0.29, though the three came out in the measured order. From the stack with no layer, which wasn't the check's zero, they were 0.20 V off. The measured values were interpolated or scaled from other doses, and the other elements and quantities are unchecked at this one. No measured shift was compared for Ce.", "limits": "There is no silicon channel, gate metal or fixed charge, and the layer was put at the interface by hand. The potentials have no explicit long-range electrostatics. PET-MAD's energies favour large dipoles more than r²SCAN's do, so it probably exaggerates differences between layers. The slab's free faces can set its gap. The melt's height is fixed by an assumed volume for each oxide, which the added thickness mostly repeats.", "note": "This is one small glass. Its step scatters from glass to glass by 0.6 to 1.2 V, depending on the layer, so only the mean of many is a prediction. A state's shares are as the DFT code divides it among the atoms, and another division would give other shares.", "zero_of_the_shifts": "The blank only adds HfO₂ to HfO₂, which should shift nothing, yet its vacuum step lies 0.41 ± 0.05 V from that of the stack with no layer, for an unknown cause. So the zero of these shifts is unsure by about that much, and those from the blank were mostly more negative than the measured ones.", "threshold_shift_of_all_cells_V": {"mean": -0.742, "standard_error": 0.063, "cells": 125, "mean_from_the_stack_with_no_layer": -0.341}, "r2SCAN": {"vacuum_step_hafnia_less_silica_eV": -0.199, "slab_gap_eV": 0.941, "highest_filled_state_shares": {"O": 0.95, "Si": 0.0, "Hf": 0.04, "Ce": 0.0}, "lowest_empty_state_shares": {"O": 0.04, "Si": 0.0, "Hf": 0.0, "Ce": 0.96}, "threshold_shift_V": -1.457, "largest_force_left_eV_per_angstrom": 0.339, "dopants": {"Ce": {"effective_coordination_number": 4.89, "oxygen_bond_angstrom": 2.227, "share_of_its_oxygens_on_Si": 0.45, "share_of_its_oxygens_on_Hf": 0.38}}, "Si_O_Si_bridges": 37, "oxygens_on_one_Si": 22, "O_O_bonds": 0}, "structure_from_the_learned_potentials": {"cell_angstrom": [10.5, 10.5, 31.0], "elements": "O Si O O Si O O O O O O O Si Si O O Si Si O O Si O O O O O O Si Si O Si Si O Si Si Si O Si O O O Si Si O O O O O Si Si O O Si Si O O O O O O Si O O O O Si O O O O Si O O O O Hf O O Hf O O O O O O O Hf O O O O O O Hf O O O O Hf O O O Hf Hf O O Hf Hf O O O O O O O O Hf O Hf O Hf Hf O Hf O Hf O Hf O Hf Hf O Hf O O Hf O Hf Hf O O Hf O Hf O O Ce O Ce O Ce O O O O O O O O O O Ce Ce O O O Ce Ce O Ce Ce O O Ce Ce Ce O O O O", "tags": "111010100010011100000100100111111011000101011111000100100001010010110010122222112211112221212122112212111122211111121222122221212111212122211211111111111111111111111111111111111111", "positions_angstrom": [[5.489, 6.217, 20.575], [8.166, 6.151, 18.472], [6.622, 6.464, 18.038], [10.174, 3.996, 5.242], [5.129, 2.77, 11.133], [6.128, 1.006, 5.719], [5.577, 1.586, 10.119], [4.032, 7.667, 8.343], [0.287, 7.834, 7.557], [8.171, 8.088, 7.907], [8.832, 10.274, 11.916], [9.475, 1.37, 5.633], [5.433, 10.312, 6.614], [2.9, 4.086, 9.459], [9.974, 8.718, 9.885], [10.433, 1.253, 10.246], [9.619, 8.668, 8.307], [2.504, 10.096, 6.875], [2.319, 4.42, 5.62], [2.261, 8.677, 6.073], [0.765, 8.012, 6.013], [6.7, 7.112, 9.916], [1.303, 0.606, 6.502], [10.314, 9.224, 5.402], [6.308, 8.727, 12.047], [5.412, 8.695, 6.296], [7.575, 3.194, 5.543], [1.599, 3.57, 16.607], [2.815, 8.556, 18.612], [4.185, 3.846, 10.416], [5.591, 7.67, 11.023], [8.963, 1.011, 10.912], [1.988, 5.219, 10.138], [4.936, 7.294, 7.039], [7.872, 3.584, 12.457], [0.679, 2.664, 10.288], [6.409, 2.52, 7.846], [6.594, 1.3, 8.907], [6.242, 6.45, 7.486], [1.997, 2.698, 9.364], [8.523, 5.543, 8.465], [0.703, 8.615, 11.008], [10.264, 0.127, 6.286], [10.165, 3.934, 9.801], [1.039, 3.159, 11.787], [7.652, 3.141, 14.008], [2.059, 5.192, 13.216], [4.892, 6.547, 11.935], [9.132, 2.937, 5.95], [0.816, 5.0, 5.874], [6.099, 10.469, 8.097], [0.739, 7.771, 15.633], [6.217, 2.586, 6.22], [9.75, 4.507, 8.339], [1.432, 10.463, 15.95], [9.269, 3.171, 7.554], [0.504, 5.069, 7.472], [4.152, 6.164, 6.162], [0.719, 6.55, 5.309], [1.928, 7.942, 10.128], [3.755, 4.588, 6.393], [2.616, 2.434, 17.13], [2.544, 9.824, 8.467], [3.454, 4.271, 7.956], [0.87, 1.127, 13.573], [7.463, 6.754, 8.479], [4.241, 1.902, 12.189], [8.001, 1.025, 9.607], [3.888, 0.28, 6.473], [4.923, 3.544, 5.894], [3.192, 8.589, 9.369], [9.679, 10.195, 7.749], [1.914, 1.7, 20.284], [2.775, 2.448, 23.738], [0.049, 2.439, 23.933], [4.179, 7.689, 24.229], [2.807, 0.69, 25.69], [8.059, 0.691, 25.69], [0.062, 6.044, 21.237], [4.013, 7.731, 22.098], [0.043, 5.936, 23.938], [8.053, 4.19, 25.704], [0.277, 3.843, 17.504], [7.591, 1.95, 19.36], [3.411, 9.287, 19.969], [3.646, 4.347, 19.723], [9.426, 4.186, 24.229], [2.803, 4.188, 25.699], [0.368, 0.684, 25.748], [1.636, 7.331, 21.433], [2.766, 5.933, 23.741], [9.287, 9.639, 19.775], [8.016, 5.934, 23.743], [7.286, 5.861, 21.708], [8.026, 2.45, 23.743], [0.05, 9.434, 23.93], [7.636, 9.91, 17.532], [9.8, 2.76, 20.183], [1.517, 2.438, 25.321], [8.056, 7.687, 25.694], [4.921, 1.891, 19.738], [5.614, 7.694, 25.758], [5.378, 8.288, 20.684], [0.118, 0.887, 20.221], [9.087, 4.483, 22.067], [1.491, 4.733, 21.534], [4.179, 4.19, 24.228], [6.768, 2.442, 25.326], [5.296, 9.438, 23.937], [6.589, 10.067, 20.777], [9.008, 0.815, 21.942], [5.293, 0.752, 17.061], [5.656, 8.91, 18.795], [4.064, 4.11, 22.169], [5.73, 3.514, 16.952], [0.364, 7.687, 25.753], [9.148, 2.778, 18.103], [5.619, 0.69, 25.751], [9.431, 7.685, 24.226], [5.612, 4.19, 25.757], [8.383, 9.33, 21.526], [4.185, 0.692, 24.225], [2.804, 7.687, 25.696], [6.763, 5.939, 25.329], [5.3, 2.443, 23.936], [8.236, 2.703, 21.398], [5.292, 5.942, 23.942], [2.424, 9.232, 21.744], [2.774, 9.437, 23.74], [3.16, 5.716, 21.292], [3.21, 0.628, 16.582], [0.732, 10.037, 21.523], [1.516, 9.434, 25.321], [3.532, 9.218, 17.304], [8.025, 9.437, 23.741], [3.528, 2.302, 21.146], [0.362, 4.186, 25.755], [9.436, 0.686, 24.223], [6.766, 9.439, 25.323], [3.807, 0.549, 22.1], [9.427, 7.613, 22.136], [1.512, 5.934, 25.325], [6.896, 7.86, 21.905], [6.244, 0.502, 18.921], [8.39, 6.329, 20.108], [4.743, 6.82, 15.626], [7.989, 9.026, 13.491], [0.392, 5.91, 19.319], [3.968, 6.121, 13.933], [6.716, 3.978, 21.085], [1.166, 9.256, 14.215], [3.802, 1.101, 14.74], [1.2, 8.738, 18.403], [6.36, 0.189, 13.944], [3.445, 8.711, 13.776], [10.3, 1.006, 18.206], [4.29, 3.885, 14.207], [8.185, 4.535, 18.281], [0.102, 7.571, 12.142], [8.429, 2.065, 16.34], [1.364, 9.755, 11.904], [9.645, 9.478, 17.507], [4.596, 10.184, 12.91], [0.989, 3.122, 15.14], [9.176, 7.122, 17.647], [8.863, 4.85, 12.305], [0.503, 5.411, 11.768], [5.534, 4.257, 19.007], [3.06, 6.969, 18.762], [9.713, 1.741, 14.553], [2.576, 2.832, 13.546], [2.286, 5.024, 16.404], [4.401, 8.789, 10.487], [1.024, 6.441, 17.494], [6.05, 2.274, 15.43], [5.914, 8.207, 16.807], [6.417, 3.576, 11.707], [7.235, 8.066, 15.083], [9.441, 10.042, 14.84], [8.71, 2.297, 11.873]]}, "structure_after_r2SCAN": {"cell_angstrom": [10.5, 10.5, 31.0], "elements": "O Si O O Si O O O O O O O Si Si O O Si Si O O Si O O O O O O Si Si O Si Si O Si Si Si O Si O O O Si Si O O O O O Si Si O O Si Si O O O O O O Si O O O O Si O O O O Si O O O O Hf O O Hf O O O O O O O Hf O O O O O O Hf O O O O Hf O O O Hf Hf O O Hf Hf O O O O O O O O Hf O Hf O Hf Hf O Hf O Hf O Hf O Hf Hf O Hf O O Hf O Hf Hf O O Hf O Hf O O Ce O Ce O Ce O O O O O O O O O O Ce Ce O O O Ce Ce O Ce Ce O O Ce Ce Ce O O O O", "tags": "111010100010011100000100100111111011000101011111000100100001010010110010122222112211112221212122112212111122211111121222122221212111212122211211111111111111111111111111111111111111", "positions_angstrom": [[5.879, 6.978, 20.284], [8.557, 6.924, 18.162], [7.022, 7.256, 17.739], [10.174, 3.996, 5.242], [5.332, 2.903, 11.075], [6.128, 1.006, 5.719], [5.576, 1.598, 10.126], [4.032, 7.667, 8.343], [0.287, 7.834, 7.557], [8.171, 8.088, 7.907], [8.872, 10.377, 11.779], [9.475, 1.37, 5.633], [5.433, 10.312, 6.614], [2.957, 4.118, 9.46], [9.994, 8.699, 9.875], [10.484, 1.372, 10.178], [9.619, 8.668, 8.307], [2.504, 10.096, 6.875], [2.319, 4.42, 5.62], [2.261, 8.677, 6.073], [0.765, 8.012, 6.013], [6.731, 7.106, 9.918], [1.303, 0.606, 6.502], [10.314, 9.224, 5.402], [6.5, 8.789, 11.975], [5.412, 8.695, 6.296], [7.575, 3.194, 5.543], [1.868, 4.208, 16.144], [3.178, 9.12, 18.407], [4.198, 3.866, 10.476], [5.676, 7.729, 11.037], [9.022, 1.131, 10.828], [2.071, 5.315, 10.03], [4.936, 7.294, 7.039], [7.998, 3.79, 12.239], [0.73, 2.775, 10.303], [6.409, 2.52, 7.846], [6.594, 1.3, 8.907], [6.242, 6.45, 7.486], [2.069, 2.734, 9.422], [8.523, 5.543, 8.465], [0.719, 8.751, 10.994], [10.264, 0.127, 6.286], [10.218, 4.012, 9.796], [1.08, 3.339, 11.779], [7.646, 3.401, 13.777], [2.299, 5.395, 12.986], [4.974, 6.67, 12.006], [9.132, 2.937, 5.95], [0.816, 5.0, 5.874], [6.099, 10.469, 8.097], [1.348, 8.062, 15.258], [6.217, 2.586, 6.22], [9.75, 4.507, 8.339], [1.472, 10.924, 15.988], [9.269, 3.171, 7.554], [0.504, 5.069, 7.472], [4.152, 6.164, 6.162], [0.719, 6.55, 5.309], [1.986, 8.007, 10.223], [3.755, 4.588, 6.393], [2.908, 3.001, 16.429], [2.544, 9.824, 8.467], [3.454, 4.271, 7.956], [1.288, 1.491, 13.518], [7.463, 6.754, 8.479], [4.775, 2.169, 12.409], [8.026, 1.124, 9.561], [3.888, 0.28, 6.473], [4.923, 3.544, 5.894], [3.238, 8.618, 9.386], [9.679, 10.195, 7.749], [2.296, 2.489, 20.004], [3.163, 3.262, 23.428], [0.437, 3.254, 23.623], [4.567, 8.504, 23.918], [3.195, 1.505, 25.379], [8.446, 1.506, 25.38], [0.464, 6.822, 20.996], [4.396, 8.558, 21.766], [0.431, 6.75, 23.627], [8.441, 5.005, 25.394], [0.738, 4.557, 17.234], [7.961, 2.737, 19.029], [3.751, 10.085, 19.611], [3.995, 5.037, 19.417], [9.814, 5.001, 23.919], [3.191, 5.002, 25.389], [0.756, 1.499, 25.438], [2.007, 8.139, 21.131], [3.154, 6.748, 23.431], [9.645, 10.411, 19.49], [8.404, 6.748, 23.433], [7.69, 6.677, 21.43], [8.413, 3.264, 23.433], [0.437, 10.249, 23.619], [7.928, 10.743, 17.224], [10.165, 3.571, 19.907], [1.904, 3.253, 25.011], [8.443, 8.502, 25.384], [5.34, 2.72, 19.536], [6.002, 8.508, 25.448], [5.761, 9.041, 20.34], [0.505, 1.702, 20.007], [9.492, 5.283, 21.778], [1.908, 5.524, 21.24], [4.567, 5.005, 23.918], [7.155, 3.256, 25.015], [5.683, 10.253, 23.626], [6.95, 10.847, 20.46], [9.398, 1.611, 21.642], [5.391, 1.482, 16.896], [5.996, 9.678, 18.457], [4.486, 4.952, 21.845], [6.128, 4.232, 16.757], [0.752, 8.502, 25.443], [9.542, 3.534, 17.86], [6.007, 1.505, 25.441], [9.819, 8.5, 23.915], [6.0, 5.005, 25.447], [8.742, 10.118, 21.255], [4.572, 1.507, 23.914], [3.191, 8.502, 25.386], [7.151, 6.754, 25.018], [5.688, 3.257, 23.626], [8.627, 3.511, 21.149], [5.68, 6.756, 23.632], [2.829, 10.07, 21.442], [3.161, 10.252, 23.43], [3.542, 6.563, 20.936], [3.342, 1.042, 16.413], [1.095, 10.779, 21.222], [1.903, 10.249, 25.011], [3.839, 9.618, 16.983], [8.413, 10.252, 23.431], [3.882, 3.151, 20.903], [0.749, 5.0, 25.445], [9.824, 1.501, 23.913], [7.153, 10.254, 25.013], [4.174, 1.351, 21.784], [9.77, 8.396, 21.82], [1.899, 6.749, 25.015], [7.26, 8.661, 21.592], [6.598, 1.264, 18.654], [8.739, 7.101, 19.795], [5.168, 7.461, 15.362], [8.355, 9.018, 13.382], [0.692, 6.53, 19.074], [3.925, 6.548, 14.049], [7.134, 4.773, 20.817], [1.482, 9.757, 14.049], [3.838, 1.103, 14.538], [1.568, 9.251, 18.16], [6.512, -0.13, 14.171], [3.553, 8.913, 13.432], [10.716, 1.774, 18.015], [4.488, 4.188, 14.22], [8.638, 5.319, 17.917], [0.142, 7.774, 12.195], [8.974, 2.7, 16.092], [1.299, 10.02, 11.747], [10.024, 10.247, 17.316], [4.968, 10.308, 12.842], [1.043, 3.732, 14.785], [9.622, 7.879, 17.379], [9.026, 5.019, 12.148], [0.675, 5.62, 11.681], [5.923, 4.993, 18.845], [3.483, 7.577, 18.793], [9.893, 2.162, 14.321], [2.795, 3.069, 13.403], [2.652, 5.611, 15.902], [4.498, 8.842, 10.45], [1.374, 7.027, 17.278], [5.987, 2.981, 15.271], [6.344, 8.966, 16.457], [6.674, 3.795, 11.285], [7.97, 8.156, 15.098], [9.72, 10.466, 14.554], [8.827, 2.419, 11.818]]}, "run_times": ["melt and quench of 2 cells with the learned potential PET-MAD, 64 runs (180 atoms): 2,544 to 5,465 s each on 4 vCPUs (AMD EPYC, Intel Xeon).", "r²SCAN relaxation, 127 runs (180 atoms): 558 to 12,392 s each on 16 vCPUs (AMD EPYC, Intel Xeon).", "HSE06 single point, 4 runs (180 atoms): 775 to 987 s each on 16 vCPUs (AMD EPYC, Intel Xeon)."]}